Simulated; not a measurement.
{"formula": "BaPd2Si", "space_group": "Pnma", "property": "orbital make-up of the electronic states", "method": {"name": "r²SCAN, with Löwdin's projections of the states", "program": "our DFT code", "known_error": "In our tests on 61 crystals, our DFT code and VASP agreed within 0.05 eV on a centre and 1 point on a share nine times in ten, but another choice of orbitals often changes a share by 10 to 60% of itself, and typically moves a centre by 0.1 eV, or by 0.3 for an early metal's d and 0.7 for a metal's p."}, "notes": ["Our DFT code projects the states on free atoms' orbitals, made orthogonal by Löwdin's method, and our own script averages over energy, so counts and shares are approximate.", "A shell's centre is the mean energy of the middle 80% of its filled states, over all its element's atoms, and its marks are the means around their 10% and 90% points. Its count includes its share of the bonds, so a formally empty shell has one too.", "Energies are from the Fermi level, and states are counted down to −12 eV, or −17 for Ba 5p and Si 3p. A shell may have gaps between its marks, so its centre is a mean and needn't be a level. Weight in a distant band can pull a mark far out, and the centre too.", "Densities of states are of both spins, and are converged to about 5%, except beside narrow peaks and in dips. Those at the Fermi level are averaged over about 0.1 eV, so beside a steep edge they take in its tail.", "The rest of the states lies in shells that aren't named, such as most elements' outer s, or in no orbital, as between the atoms. Most metals' empty p shells aren't projected on, so their neighbours' counts and shares take in part of that weight.", "The empty d shell of Ba is projected on for the shares, and not for the counts.", "The d shell of Ba is wide enough to take in part of the neighbours' states, so its weight at the Fermi level can be too high.", "These states are calculated without spin–orbit coupling, which would split Ba 5p."], "structure": {"cell": {"a": 7.414, "b": 4.489, "c": 11.173}, "sites": [["Ba", "4c", 0.1571, 0.25, 0.1288], ["Pd", "4c", 0.097, 0.25, 0.4435], ["Pd", "4c", 0.1465, 0.25, 0.8056], ["Si", "4c", 0.45, 0.25, 0.8666]], "relaxed_in": "r²SCAN", "starting_structure": "a calculated one from the Open Quantum Materials Database"}, "values": {"filled_shells": {"Ba 5p": {"electrons_per_atom": 6.0, "centre_eV": -13.69, "lower_mark_eV": -13.9, "upper_mark_eV": -13.2}, "Pd 4d": {"electrons_per_atom": 9.4, "centre_eV": -3.27, "lower_mark_eV": -4.8, "upper_mark_eV": -2.2}, "Si 3p": {"electrons_per_atom": 3.1, "centre_eV": -3.2, "lower_mark_eV": -5.3, "upper_mark_eV": -0.5}}, "states_at_the_fermi_level_per_eV_per_atom": 0.28, "mean_states_per_eV_per_atom_in_ranges_from_the_fermi_level": {"−1.5 to 0 eV": 0.43, "−0.3 to 0 eV": 0.29, "0 to 0.3 eV": 0.41, "0 to 1.5 eV": 0.48}, "shares_at_the_fermi_level_percent": {"Si 3p": 37, "Ba 5d": 25, "Pd 4d": 23, "the rest": 15}, "states_at_the_fermi_level_per_eV_per_atom_of_its_element": {"Ba 5d": 0.28, "Pd 4d": 0.13, "Si 3p": 0.42}}, "ground_state": {"method": "r²SCAN", "program": "our DFT code", "energy_above_hull_meV_per_atom": 4, "magnetic_order": "none"}, "notes_on_the_results": {"notes": ["Within 1.5 eV of the Fermi level the density of states, per eV and atom and averaged over about 0.1 eV, is highest (0.77) at the lower end of that range. Within 1.5 eV of the Fermi level it is lowest (0.21) at −0.05 eV."]}, "run_times": {"this_property": ["Our DFT code, r²SCAN single point with density of states, 2 runs (16 atoms, 160 k-points, 810-point k-mesh for the density of states): 56 to 62 s each on 16 vCPUs (AMD EPYC).", "Of these, the runs added for the analysis of the shells (methods run: r²SCAN) used 15 vCPU-minutes.", "Of these, the runs added for the analysis of the Fermi level (methods run: r²SCAN) used 17 vCPU-minutes.", "A calculation may also rest on runs that weren't added for it."]}}